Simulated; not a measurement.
{"formula": "Ac4O4(PO4)Cl", "space_group": "Pmn2_1", "property": "electric field gradients and quadrupole couplings", "method": {"name": "r²SCAN", "program": "dft", "known_error": "In our tests on 74 crystals, 83 quadrupole couplings of various elements lay typically 10% from the measured ones, and within 25% four times in five, though small ones can be far off."}, "notes": ["The gradients are for atoms at rest. Vzz is the tensor's principal value of largest size. A coupling is the size of eQVzz/h, for the isotope's tabulated quadrupole moment Q (Stone, IAEA, INDC(NDS)-0833, 2021). A site's number counts its element's sites in the structure's order.", "We haven't compared a gradient at Ac1 and Ac2 with measurement, so the known error doesn't cover it.", "The values leave out spin–orbit coupling.", "The remaining notes are on the crystal's structure and ground state.", "The gap in r²SCAN is typically 20 to 30% too narrow, by our tests."], "caution": "The crystal's structure or ground state is in some doubt; see the notes after the results.", "values": {"sites": {"Ac1": {"Vzz_1e21_V_per_m2": -37.1, "asymmetry": 0.36}, "Ac2": {"Vzz_1e21_V_per_m2": -25.1, "asymmetry": 0.53}, "P": {"Vzz_1e21_V_per_m2": 0.73, "asymmetry": 0.1}, "O1": {"Vzz_1e21_V_per_m2": 8.22, "asymmetry": 0.26, "isotope": "17O", "quadrupole_coupling_size_MHz": 5.09, "highest_NQR_line_MHz": 1.51}, "O2": {"Vzz_1e21_V_per_m2": 7.49, "asymmetry": 0.07, "isotope": "17O", "quadrupole_coupling_size_MHz": 4.64, "highest_NQR_line_MHz": 1.39}, "O3": {"Vzz_1e21_V_per_m2": 7.53, "asymmetry": 0.15, "isotope": "17O", "quadrupole_coupling_size_MHz": 4.66, "highest_NQR_line_MHz": 1.39}, "O4": {"Vzz_1e21_V_per_m2": -1.59, "asymmetry": 0.54, "isotope": "17O", "quadrupole_coupling_size_MHz": 0.982, "highest_NQR_line_MHz": 0.28}, "O5": {"Vzz_1e21_V_per_m2": -1.27, "asymmetry": 0.71, "isotope": "17O", "quadrupole_coupling_size_MHz": 0.788, "highest_NQR_line_MHz": 0.219}, "Cl": {"Vzz_1e21_V_per_m2": -4.3, "asymmetry": 0.35, "Vzz_axis": "towards a neighbouring O", "isotope": "35Cl", "quadrupole_coupling_size_MHz": 8.49, "highest_NQR_line_MHz": 4.33}}}, "structure": {"cell": {"a": 13.861, "b": 6.125, "c": 5.909}, "sites": [["Ac", "4b", 0.1569, 0.0107, 0], ["Ac", "4b", 0.161, 0.4959, 0.4901], ["P", "2a", 0, 0.5459, 0.9846], ["O", "2a", 0, 0.5965, 0.7282], ["O", "2a", 0, 0.7661, 0.1166], ["O", "4b", 0.0908, 0.4168, 0.0515], ["O", "4b", 0.2394, 0.7602, 0.7467], ["O", "4b", 0.2474, 0.7537, 0.2419], ["Cl", "2a", 0, 0.1043, 0.5501]], "relaxed_in": "r²SCAN", "starting_structure": "a guess, made by putting other elements into another crystal's structure, and relaxing or resizing it with learned potentials"}, "ground_state": {"method": "r²SCAN", "program": "dft", "energy_above_hull_meV_per_atom": 2, "magnetic_order": "none"}, "notes_on_the_results": {"notes": ["By Löwdin's projections, Cl's p orbital along the axis of Vzz holds 1.85 electrons, and the two across it 1.80 each on average. These counts move charge from anions to cations, so they compare only between sites with like neighbours, and to about 0.03 electron. In our tests an imbalance of under 0.2 electron followed the gradient poorly.", "The remaining notes are on the crystal's structure and ground state.", "The crystal's relaxation moved far from the starting structure."]}, "run_times": {"this_property": ["r²SCAN single point with electric field gradients (28 atoms, 80 k-points): 26 s on 16 vCPUs (Intel Xeon).", "r²SCAN single point (28 atoms, 80 k-points): 48 s on 16 vCPUs (Intel Xeon).", "Together these used 20 vCPU-minutes."]}}